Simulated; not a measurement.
{"formula": "CsLiHgTe2", "space_group": "I-4m2", "property": "point defect", "of": {"defect": "Cs vacancy"}, "method": {"name": "r²SCAN+rVV10 supercell at one k-point, searched from several starting structures in PBEsol, corrected for its size, and set against HSE06's band edges", "program": "VASP 6.6.1, with our DFT code for the band edges and the permittivity, and pydefect 0.10.1 for the correction"}, "notes": ["Charges from +1 to −1 were calculated, in a supercell of 50 atoms whose images lie 10.7 Å apart. There, at one mean-value k-point, away from Γ, VASP relaxed five defect structures with PBEsol, and then, with r²SCAN+rVV10, the best at each charge that the defect held. A relaxation stops, often at its first step in the second functional, once it is predicted to gain under 4 meV more in the first or 8 meV in the second, and that gain is counted. One that runs out of steps may have up to 50 meV left. The size correction (after Kumagai and Oba) uses a static permittivity of 10.1 to 13.8 by axis.", "The remaining notes are on the crystal's structure and ground state.", "Without spin–orbit coupling, a narrow gap in r²SCAN+rVV10 of a compound of Sb, Te, Hg or Tl can be too wide as well as too narrow.", "With spin–orbit coupling a gap in r²SCAN+rVV10 is usually too narrow, so it needn't be nearer the real one than the gap without."], "caution": "The crystal's structure or ground state is in some doubt; see the notes after the results.", "structure": {"cell": {"a": 4.621, "c": 15.528}, "sites": [["Cs", "2a", 0, 0, 0], ["Li", "2c", 0, 0.5, 0.25], ["Hg", "2d", 0, 0.5, 0.75], ["Te", "4e", 0, 0, 0.3593]], "relaxed_in": "r²SCAN+rVV10", "starting_structure": "a guess, made by putting other elements into another crystal's structure, and relaxing or resizing it with learned potentials"}, "values": {"host_band_gap_eV": 1.5, "stable_charges": [0, -1], "transition_levels": [{"charges": "0/-1", "above_valence_band_eV": 0.04, "below_conduction_band_eV": 1.46, "kind": "shallow acceptor"}], "formation_energy_with_fermi_level_at_valence_band_top_eV": {"0": 1.22, "-1": 1.26}, "formation_energy_with_fermi_level_in_mid_gap_eV": 0.51, "growth_for_these_energies": {"favours_the_defect": "most", "chemical_potentials_from_elements_at_0_K_eV": {"Cs": -2.52}, "in_equilibrium_with": ["elemental Te", "solid Li₂Te from the Materials Project", "solid HgTe from the Materials Project"]}, "opposite_growth": {"chemical_potentials_from_elements_at_0_K_eV": {"Cs": -1.59}, "in_equilibrium_with": ["elemental Hg", "solid Cs₂HgTe₂ from our own calculations", "solid CsLiTe (structure by analogy)"], "adds_to_formation_energy_eV": 0.94}}, "ground_state": {"method": "r²SCAN+rVV10", "program": "our DFT code", "energy_above_hull_meV_per_atom": 0, "magnetic_order": "none"}, "notes_on_the_results": {"notes": ["Aligned by the mean electrostatic potential, HSE06's valence-band top lies 0.23 eV below r²SCAN+rVV10's, and its conduction-band bottom 0.17 eV above r²SCAN+rVV10's, whose gap is 1.10 eV with the supercell's settings. These values leave out spin–orbit coupling, which narrows the ground state's gap by 0.22 eV. Unless it is said below, a deep level stays put while those edges move, so its depth changes by that edge's shift.", "The level (0/−1) is shallow: no deeper state of its hole was found by a search that began in PBEsol, and a hydrogen-like model with a calculated band mass of 0.48 free-electron masses binds it by roughly 0.042 eV.", "At a charge of −1, its 8 nearest Te (at first 3.93 Å away) move by under 0.05 Å on average, its 4 nearest Li (at first 4.52 Å away) move by under 0.05 Å on average, its 4 nearest Hg (at first 4.52 Å away) move by under 0.05 Å on average, and its 4 nearest Cs (at first 4.62 Å away) move about 0.15 Å inwards.", "With the Fermi level less than 0.24 eV below the conduction-band bottom its energy is below zero, so it would form until it had pushed the Fermi level back.", "The remaining notes are on the crystal's structure and ground state.", "Learned potentials relaxed some other structures of this formula and put them higher, and DFT didn't calculate them, so one may still be lower."], "on_the_method": {"known_error": "This sort of defect wasn't checked systematically, but donors' levels deeper than 0.1 eV were 0.4 eV from measured ones on average, and anion vacancies' 0.6 eV; formation energies were 0.5 eV off for Schottky and Frenkel pairs, nearly all in halides, and a like calculation of neutral oxygen vacancies was 0.8 eV off."}}, "run_times": {"this_property": ["Our DFT code, r²SCAN single point, 2 runs (5 atoms): 5 s (75 k-points) and 7 s (243 k-points) on 4 vCPUs (Intel Xeon).", "Our DFT code, r²SCAN single point with band energies, 3 runs (5 atoms): from 9 s (75 k-points, bands at 3 k-points) to 16 s (75 k-points, bands at 54 k-points) on 4 vCPUs (Intel Xeon), summing to 36 s.", "Our DFT code, HSE06 single point (5 atoms, 147 k-points): 51 s on 16 vCPUs (Intel Xeon).", "Our DFT code, r²SCAN DFPT Γ-point phonons, permittivity and Born charges with their ground state (5 atoms, 147 k-points, 588-point k-mesh for the density and further k-points of its own for the field's response): 61 s on 16 vCPUs (Intel Xeon).", "pydefect, finite-size charge corrections, 7 runs: 2 to 3 s each on 4 vCPUs (AMD EPYC), summing to 18 s.", "Its runs, timed or not, include those on the perfect crystal, and any on an element, but not those behind its hull of competing phases."]}}